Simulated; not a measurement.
{"formula": "MgIr2In4", "space_group": "R-3m", "property": "Mössbauer parameters", "of": {"nucleus": "193Ir"}, "method": {"name": "r²SCAN", "program": "dft", "known_error": "These runs use's own PAW data, which differ from the ground state's."}, "notes": ["Spin–orbit coupling is left out, which can move the gradients at and beside Ir and In. In our tests it moved some heavy elements' by next to nothing, and Bi's in Bi₂Se₃ by over half."], "structure": {"cell": {"a": 4.508, "c": 26.961}, "sites": [["Mg", "3a", 0, 0, 0], ["Ir", "6c", 0, 0, 0.0968], ["In", "6c", 0, 0, 0.1996], ["In", "6c", 0, 0, 0.4026]], "relaxed_in": "r²SCAN", "starting_structure": "a calculated one from the Alexandria database"}, "values": {"sites": {"Ir": {"isomer_shift_mm_per_s": 0.44, "quadrupole_splitting_mm_per_s": 0.33, "Vzz_1e21_V_per_m2": 2.15, "asymmetry": 0, "Vzz_axis": "along c (along its bonds to In and Mg)"}}}, "ground_state": {"method": "r²SCAN", "program": "dft", "energy_above_hull_meV_per_atom": 77, "magnetic_order": "none"}, "notes_on_the_results": {"notes": ["The parameters are for atoms at rest. Velocities are for the γ ray of 73 keV. The splitting has the sign of eQVzz, for the ground level's tabulated quadrupole moment Q of +751 mb (Stone, IAEA, INDC(NDS)-0833, 2021).", "At Ir, a coarser mesh of k-points changes the quadrupole splitting by 0.03 mm/s.", "By Löwdin's projections in the DFT code, Ir's d orbitals hold 8.35 electrons, and dxy + dx²−y² − (dxz + dyz)/2 − dz² is −0.03, with z along the axis of Vzz. These counts move charge from anions to cations, so they compare only between sites with like neighbours, and to about 0.03 electron. A positive imbalance makes Vzz more positive, but uneven p orbitals, which aren't counted, often outweigh it.", "The isomer shift is against Ir metal, from the density at the nucleus by a straight line that is fitted to the measured shifts of 7 sites. So few sites make the known error itself unsure, and five of them are complex ions, which we calculated in salts of our own choice."]}, "run_times": {"this_property": ["r²SCAN single point with electric field gradients (7 atoms, 2,700 k-points): 72 s on 4 vCPUs (Intel Xeon).", "r²SCAN single point with electric field gradients on a coarser k-mesh as a check (7 atoms, 1,372 k-points): 54 s on 4 vCPUs (Intel Xeon).", "r²SCAN single point (7 atoms, 722 k-points): 24 s on 4 vCPUs (Intel Xeon).", "Together these used 10 vCPU-minutes."]}}